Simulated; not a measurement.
{"formula": "Sc5IrPt2In2", "space_group": "P4/mbm", "property": "Mössbauer parameters", "of": {"nucleus": "193Ir"}, "method": {"name": "r²SCAN", "program": "dft", "known_error": "These runs use's own PAW data, which differ from the ground state's."}, "notes": ["Spin–orbit coupling is left out, which can move the gradients at and beside Ir, Pt and In. In our tests it moved some heavy elements' by next to nothing, and Bi's in Bi₂Se₃ by over half."], "structure": {"cell": {"a": 11.231, "c": 3.25}, "sites": [["Sc", "2c", 0, 0.5, 0.5], ["Sc", "8j", 0.0661, 0.1894, 0.5], ["Ir", "2a", 0, 0, 0], ["Pt", "4g", 0.366, 0.866, 0], ["In", "4g", 0.1734, 0.6734, 0]], "relaxed_in": "r²SCAN", "starting_structure": "a calculated one from the Alexandria database"}, "values": {"sites": {"Ir": {"isomer_shift_mm_per_s": 2.09, "quadrupole_splitting_mm_per_s": 1.32, "Vzz_1e21_V_per_m2": 8.58, "asymmetry": 0, "Vzz_axis": "along c"}}}, "ground_state": {"method": "r²SCAN", "program": "dft", "energy_above_hull_meV_per_atom": 87, "magnetic_order": "none"}, "notes_on_the_results": {"notes": ["The parameters are for atoms at rest. Velocities are for the γ ray of 73 keV. The splitting has the sign of eQVzz, for the ground level's tabulated quadrupole moment Q of +751 mb (Stone, IAEA, INDC(NDS)-0833, 2021).", "By Löwdin's projections in the DFT code, Ir's d orbitals hold 8.16 electrons, and dxy + dx²−y² − (dxz + dyz)/2 − dz² is +0.13, with z along the axis of Vzz. These counts move charge from anions to cations, so they compare only between sites with like neighbours, and to about 0.03 electron. A positive imbalance makes Vzz more positive, but uneven p orbitals, which aren't counted, often outweigh it.", "The isomer shift is against Ir metal, from the density at the nucleus by a straight line that is fitted to the measured shifts of 7 sites. So few sites make the known error itself unsure, and five of them are complex ions, which we calculated in salts of our own choice."]}, "run_times": {"this_property": ["r²SCAN single point with electric field gradients (20 atoms, 500 k-points): 3.2 min on 4 vCPUs (Intel Xeon).", "r²SCAN single point with electric field gradients on a coarser k-mesh as a check (20 atoms, 256 k-points): 48 s on 4 vCPUs (Intel Xeon).", "r²SCAN single point (20 atoms, 256 k-points): 75 s on 16 vCPUs (Intel Xeon).", "Together these used 36 vCPU-minutes."]}}